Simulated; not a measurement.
{"formula": "Ca2Ni5Sb3", "space_group": "Cmc2_1", "property": "plasma frequency and Fermi velocity", "method": {"name": "r²SCAN", "program": "The DFT code and BoltzTraP2 26.3.1", "known_error": "In our tests on 28 metals, its plasma frequencies missed the measured ones by 13% in the median and were mostly too high, most of all in the magnets Fe and FeSn, at 1.7 and 2.6 times the measured."}, "notes": ["BoltzTraP2 interpolated the bands from 1900 irreducible k-points. The sums over the Fermi surface are at 300 K, without spin–orbit coupling. The plasma frequency is Drude's, unscreened. All electrons are taken to have one mean free path λ, which isn't calculated. Correlations that make electrons heavier are left out."], "values": {"plasma_frequency_eV": 2.88, "rms_fermi_velocity_1e5_m_per_s": 3.38, "resistivity_times_mean_free_path_1e-16_ohm_m2": 20.9, "lowest_plasma_frequency_eV": 1.53, "highest_plasma_frequency_eV": 4.28, "resistivity_times_mean_free_path_along_best_axis_1e-16_ohm_m2": 9.91, "resistivity_times_mean_free_path_along_worst_axis_1e-16_ohm_m2": 68.0}, "structure": {"cell": {"a": 4.244, "b": 23.15, "c": 7.29}, "sites": [["Ca", "4a", 0, 0.0207, 0], ["Ca", "4a", 0, 0.3399, 0.4875], ["Ni", "4a", 0, 0.1206, 0.3351], ["Ni", "4a", 0, 0.2114, 0.5511], ["Ni", "4a", 0, 0.233, 0.1885], ["Ni", "4a", 0, 0.3566, 0.0308], ["Ni", "4a", 0, 0.4539, 0.1699], ["Sb", "4a", 0, 0.1091, 0.6948], ["Sb", "4a", 0, 0.2644, 0.8636], ["Sb", "4a", 0, 0.4411, 0.7973]], "relaxed_in": "r²SCAN", "starting_structure": "a calculated one from the Alexandria database"}, "ground_state": {"method": "r²SCAN", "program": "dft", "energy_above_hull_meV_per_atom": 67, "magnetic_order": "none"}, "notes_on_the_results": {"notes": ["The plasma frequency is 4.28 eV along a, 2.04 along c and 1.53 along b, with a root mean square of 2.88. On their own k-mesh, these sums have 0.50 states per eV and atom at the Fermi level.", "The resistivity times λ is 9.91 × 10⁻¹⁶ Ω m² along a, 36.3 along c and 68.0 along b, with a harmonic mean of 20.9."]}, "run_times": {"this_property": ["r²SCAN single point with band energies, 10 runs (20 atoms, 120 k-points): from 37 s (bands at 62 k-points) to 6.2 min (bands at 633 k-points) on 16 vCPUs, summing to 32 min.", "BoltzTraP2, band interpolation and Boltzmann transport, 4 runs (20 atoms, 12 bands): from 4 s (62 irreducible k-points) to 25 s (1,900 irreducible k-points) on 4 vCPUs (AMD EPYC), summing to 39 s.", "Together these used 8.7 vCPU-hours."]}}